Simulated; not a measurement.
{"material": "amorphous Si₈₃Zr₁₂La₅ oxide", "nominal_atomic_percent": {"La": 1.68, "O": 66.39, "Si": 27.9, "Zr": 4.03}, "how_its_cells_were_made": "The learned potential PET-MAD-S 1.6 cooled 6 melts of about 101 atoms (starting temperature 4100 to 4400 K) at 90 to 98 K/ps, with its pressure corrected to DFT's, to 45% of their starting temperature, and then to 300 K in a few ps. VASP, in r²SCAN+rVV10 without spin, then relaxed each glass's atoms and volume at 0 K. Springs kept the hot anions from pairing. So fast a quench leaves more disorder than a real glass has, and the composition may really crystallise or unmix.", "cell": "Number 1 of 6. One cell's values scatter about the glass's.", "atoms_in_the_cell": {"La": 2, "O": 67, "Si": 28, "Zr": 4}, "structure": {"method": "A learned potential's quench, last relaxed in r²SCAN+rVV10 by our DFT code.", "cubic_cell_side_angstrom": 11.504, "positions_angstrom": {"La": [[0.9, 4.03, 7.8], [2.46, 0.05, 5.6]], "O": [[3.3, 6.45, 6.23], [0.45, 8.09, 9.8], [11.36, 8.34, 0.82], [8.49, 5.45, 2.94], [0.13, 5.96, 11.34], [7.34, 2.79, 1.92], [7.38, 10.79, 1.99], [2.69, 5.65, 3.77], [8.36, 7.79, 4.5], [5.15, 3.34, 3.23], [0.4, 10.17, 5.41], [6.08, 2.25, 5.53], [4.82, 8.24, 11.07], [1.56, 0.34, 7.65], [1.25, 8.68, 7.32], [7.81, 4.09, 6.47], [9.39, 10.71, 0.14], [10.37, 1.96, 2.5], [6.93, 6.89, 11.05], [6.05, 9.63, 4.01], [11.16, 3.81, 10.03], [6.69, 4.38, 10.36], [2.65, 3.2, 1.78], [2.23, 10.25, 2.2], [3.59, 4.56, 8.17], [9.34, 5.61, 9.85], [3.13, 2.79, 10.52], [5.78, 8.18, 6.31], [9.65, 5.73, 5.24], [5.74, 0.7, 3.44], [9.75, 4.33, 0.69], [10.68, 0.98, 5.12], [3.6, 1.89, 4.49], [7.18, 9.46, 11.25], [11.42, 11.05, 9.82], [3.25, 0.83, 0.87], [4.55, 5.49, 10.74], [2.58, 3.94, 5.93], [10.5, 11.12, 7.38], [2.27, 7.54, 0.11], [0.91, 0.55, 3.37], [10.21, 1.54, 11.01], [1.5, 7.81, 4.84], [10.29, 4.04, 7.02], [4.11, 7.9, 4.25], [10.55, 8.07, 5.99], [10.48, 7.2, 3.11], [8.79, 2.86, 9.18], [4.79, 10.39, 1.77], [1.24, 6.17, 8.21], [11.1, 9.82, 2.83], [0.33, 11.43, 0.84], [5.01, 2.8, 0.62], [2.96, 8.15, 9.18], [0.74, 2.97, 4.19], [11.2, 1.83, 8.58], [9.22, 10.19, 5.3], [8.21, 8.49, 7.09], [6.34, 8.54, 8.93], [7.0, 6.26, 7.9], [5.18, 4.63, 6.0], [6.07, 5.07, 1.37], [3.06, 10.02, 11.2], [4.08, 10.13, 5.67], [8.91, 8.71, 1.69], [9.36, 3.27, 4.47], [6.06, 3.32, 8.1]], "Si": [[9.34, 4.22, 5.74], [0.73, 10.85, 2.29], [5.19, 1.99, 4.19], [5.93, 3.51, 1.78], [6.79, 7.82, 7.54], [6.33, 8.31, 10.53], [0.55, 8.58, 5.88], [3.28, 8.47, 10.74], [10.42, 5.01, 10.91], [0.68, 7.46, 11.27], [6.27, 3.54, 6.51], [6.07, 5.57, 11.33], [3.39, 2.4, 0.58], [3.36, 10.74, 1.11], [11.28, 1.72, 3.78], [3.7, 4.93, 6.59], [5.02, 8.96, 5.1], [10.5, 11.03, 5.77], [9.2, 6.51, 3.89], [6.0, 10.72, 2.81], [1.49, 7.7, 8.59], [2.89, 6.94, 4.72], [9.03, 8.62, 5.72], [10.45, 8.49, 2.13], [0.13, 0.25, 8.37], [10.23, 2.48, 9.71], [10.71, 0.01, 11.21], [8.21, 9.93, 0.89]], "Zr": [[9.08, 3.56, 2.4], [7.98, 4.66, 8.75], [4.65, 3.83, 9.67], [2.55, 3.65, 3.75]]}}, "density": {"method": "The volume that VASP's r²SCAN+rVV10 gave after the learned potential's quench.", "known_error": "It was 4% from the measured density (root mean square) in 45 oxide glasses and dense films.", "g_per_cm3": 2.73}, "thermal_conductivity": {"method": "Calculated by the harmonic theory of Allen and Feldman, in r²SCAN+rVV10 without spin, by our plane-wave PAW DFT code. That relaxed the cell's atoms again at its volume, to 0.003 eV/Å, and found its force constants by perturbation theory, at 500 eV and Γ. They were interpolated to 4×4×4 wavevectors, with the long-ranged forces of the Born charges. A mode's diffusivity sums its couplings to the others by the heat flux, and we gave that sum's delta function a Gaussian's standard deviation of 1.4 meV, which is four spacings of the lower half of the modes. The modes have Bose–Einstein statistics, and the structure is frozen at every temperature. Anharmonicity, the long free paths of sound waves, any electrons' heat and a film's interfaces are left out.", "known_error": "It usually reads low, and it failed its check on films. For about 55 bulk oxide glasses at room temperature, it gave a median 0.8 of the measured value, and 0.65 to 1.1 for eight in ten. About a quarter of those were measured as diffusivities, which we multiplied by our own heat capacities. For 19 oxide and nitride films the median was 0.8 too, but that range was 0.5 to 1.6, and it predicted the changes between one laboratory's films no better than assuming none. In–Zn and In–Ga–Zn oxides read 0.45 to 0.75, and no oxide of Hf or Zr could be checked. Other temperatures are nearly unchecked, and the cold values can be much lower still, as Si₃N₄'s was at 100 K.", "cautions": ["Some of these results are doubtful; see the notes after them."], "at_300_k_w_per_m_k": 0.758, "along_x_y_and_z_at_300_k_w_per_m_k": [0.76, 0.713, 0.801], "by_temperature_w_per_m_k": {"100 K": 0.411, "150 K": 0.545, "200 K": 0.638, "250 K": 0.706, "300 K": 0.758, "400 K": 0.832, "500 K": 0.88, "600 K": 0.912}, "notes_on_the_results": {"cautions": ["In this cell, some interpolated modes away from Γ are imaginary, and are left out."]}}, "dielectric_response": {"method": "Perturbation theory in r²SCAN+rVV10 by our DFT code, on a shifted 2×2×2 mesh, with the ions' part from the harmonic modes at Γ. One soft mode can dominate that part in a cell.", "known_error": "These weren't themselves checked against measurements. In 356 oxide cells both constants were a median 2% above those of a method in VASP, whose static constant erred by about 25% against measured oxides. That one was 1.6 to 1.8 times too high for five of nine films with much La or Zr, and only 0.4 to 0.6 of the four highest measured constants, those of Nb₂O₅, SrTa₂O₆, LaLuO₃ and a bismuth borate.", "electronic_dielectric_constant": 2.43, "static_dielectric_constant": 25.4, "mean_born_charges_e": {"La": 3.79, "O": -1.75, "Si": 3.3, "Zr": 4.33}}, "run_times": ["r²SCAN+rVV10 relaxation, perturbation theory with a field and Allen–Feldman sums in our DFT code (101 atoms): 500 s on 16 vCPUs (AMD EPYC)."]}